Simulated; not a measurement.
{"formula": "MgHgCd2S4", "space_group": "I-42m", "property": "point defect", "of": {"defect": "N on S's site"}, "method": {"name": "DD-RSH-CAM supercell at one k-point, with the atoms held where r²SCAN+rVV10 left them after a search in PBEsol, and corrected for its size", "program": "VASP 6.6.1, with our DFT code for the band gap and the permittivities, and pydefect 0.10.1 for the correction", "known_error": "Four deep acceptors' levels were 0.4 to 1.2 eV deeper than measured."}, "notes": ["Charges from +3 to −1 were calculated, in a supercell of 48 atoms whose images lie 10.9 Å apart. There, at one mean-value k-point, away from Γ, VASP relaxed 15 defect structures with PBEsol, and then, with r²SCAN+rVV10, the best at each charge that the defect held. A relaxation stops, often at its first step in the second functional, once it is predicted to gain under 4 meV more in the first or 8 meV in the second, and that gain is counted. One that runs out of steps may have up to 50 meV left. The size correction (after Kumagai and Oba) uses a static permittivity of 9.7 to 10.7 by axis.", "Each charge's spin was chosen in PBEsol, at a k-point that splits degenerate levels, so a higher one may be the true one. Only the nearest neighbours are listed, so longer bonds may be left out.", "The remaining notes are on the crystal's structure and ground state.", "The gap in r²SCAN+rVV10 is typically 20 to 30% too narrow, by our tests."], "caution": "Some of these results are doubtful; see the notes after them.", "structure": {"cell": {"a": 5.8, "c": 11.644}, "sites": [["Mg", "2a", 0, 0, 0], ["Hg", "2b", 0, 0, 0.5], ["Cd", "4d", 0, 0.5, 0.25], ["S", "8i", 0.2409, 0.2409, 0.1227]], "relaxed_in": "r²SCAN+rVV10", "starting_structure": "a calculated one from the Alexandria database"}, "values": {"host_band_gap_eV": 2.79, "stable_charges": [3, 2, 1, -1], "transition_levels": [{"charges": "+3/+2", "above_valence_band_eV": 0.58, "below_conduction_band_eV": 2.21}, {"charges": "+2/+1", "above_valence_band_eV": 0.92, "below_conduction_band_eV": 1.87}, {"charges": "+1/-1", "above_valence_band_eV": 1.33, "below_conduction_band_eV": 1.46}]}, "ground_state": {"method": "r²SCAN+rVV10", "program": "our DFT code", "energy_above_hull_meV_per_atom": 29, "magnetic_order": "none"}, "notes_on_the_results": {"notes": ["VASP then ran DD-RSH-CAM on six of the defect's structures and on the perfect cell, with the atoms held. Those are the states that were stable in r²SCAN or might become so, and the hybrid hasn't tested any other charge. The valence-band top is the perfect cell's highest level, moved by r²SCAN's step from its k-point to the true top, and the gap of 2.8 eV is DD-RSH-CAM's by our DFT code. These values leave out spin–orbit coupling, which hardly changes the ground state's gap. DD-RSH-CAM's share of exact exchange falls from 100% at short range to 18% at long range, which is the inverse of the crystal's electronic permittivity, and is half way between at 0.4 Å.", "As the Fermi level rises through the gap, the defect's charge goes from +3 to +2, then +1, then −1. (+3/+2) lies 0.58 eV above the valence-band top and 2.21 eV below the conduction-band bottom. (+2/+1) lies 0.92 eV above the valence-band top and 1.87 eV below the conduction-band bottom. (+1/−1) lies 1.33 eV above the valence-band top and 1.46 eV below the conduction-band bottom. It takes more than one electron at once (negative U), and there the charge 0 lies 0.28 eV higher.", "Counting from the valence-band top, the study from r²SCAN+rVV10's energies, in HSE06's gap of 2.2 eV, has (+3/+2) at 0.05 eV; (+2/+1) at 0.41 eV; (+1/−1) at 0.73 eV. That puts (+3/+2) 2.16 eV, (+2/+1) 1.81 eV and (+1/−1) 1.49 eV below HSE06's conduction-band bottom.", "At a charge of −1, it has 1 Mg at 2.01 Å, 1 Hg at 2.17 Å and 2 Cd at 2.18 Å, where S had 1 Mg at 2.44 Å, 2 Cd at 2.53 Å and 1 Hg at 2.56 Å. At a charge of +1, it has 1 S at 1.77 Å, 1 Mg at 2.05 Å and 2 Cd at 2.25 Å, where S had 1 Mg at 2.44 Å, 2 Cd at 2.53 Å and 1 Hg at 2.56 Å (of which 1 Hg is now 4.35 Å away), and lies 1.2 Å off the site, and one S atom has moved 1.2 Å towards the defect's site. At a charge of +2, with one unpaired electron and 88% of the atoms' spin on one N and one S, it has 1 S at 1.65 Å, 1 Mg at 2.13 Å and 2 Cd at 2.32 to 2.43 Å, where S had 1 Mg at 2.44 Å, 2 Cd at 2.53 Å and 1 Hg at 2.56 Å (of which 1 Hg is now 4.43 Å away), and lies 1.2 Å off the site, and one S atom has moved 1.3 Å towards the defect's site. At a charge of +3, with two unpaired electrons and 91% of the atoms' spin on one N and one S, it has 1 S at 1.56 Å, 1 Mg at 2.16 Å and 2 Cd at 2.69 Å, where S had 1 Mg at 2.44 Å, 2 Cd at 2.53 Å and 1 Hg at 2.56 Å (of which 1 Hg is now 4.40 Å away), and lies 1.3 Å off the site, and one S atom has moved 1.3 Å towards the defect's site.", "At a charge of +3, DD-RSH-CAM leaves a force of 0.7 eV/Å, net of any in the perfect cell, on an atom, so that state might gain up to some tenths of an eV by relaxing."]}, "run_times": {"this_property": ["Our DFT code, r²SCAN DFPT permittivity and Born charges with their ground state (8 atoms, 75 k-points, further k-points of its own for the field's response): 18 s on 16 vCPUs (Intel Xeon).", "Our DFT code, RPA@r²SCAN dielectric matrix at one q-point with its ground state (8 atoms, 4 k-points, 817 empty bands, 150 eV screening cutoff): 18 s on 16 vCPUs (AMD EPYC).", "Our DFT code, DD-RSH-CAM single point (8 atoms, 75 k-points): 28 s on 16 vCPUs (AMD EPYC).", "Our DFT code, r²SCAN single point, 2 runs (8 atoms): 6 s (75 k-points) and 14 s (200 k-points) on 4 vCPUs (Intel Xeon 6975P-C).", "Our DFT code, r²SCAN single point with band energies, 3 runs (8 atoms): from 8 s (75 k-points, bands at 3 k-points) to 12 s (75 k-points, bands at 49 k-points) on 4 vCPUs, summing to 30 s.", "Our DFT code, HSE06 single point (8 atoms, 75 k-points): 26 s on 16 vCPUs (AMD EPYC).", "Our DFT code, r²SCAN DFPT Γ-point phonons, permittivity and Born charges with their ground state (8 atoms, 75 k-points, further k-points of its own for the field's response): 33 s on 16 vCPUs (AMD EPYC).", "pydefect, finite-size charge corrections, 27 runs: 2 to 4 s each on 4 vCPUs (AMD EPYC), summing to 74 s.", "Its runs, timed or not, include those on the perfect crystal, and the semilocal search for the defect's structures."]}}